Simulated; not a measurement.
{"formula": "Na3Cu(NO3)(P2O7)·3H2O", "space_group": "P2_1/m", "property": "magnetic ordering temperature, exchange couplings and magnons", "method": {"name": "r²SCAN+U (U = 3 eV on Cu) fit to collinear orders' energies, with a classical Monte Carlo", "program": "The DFT code and UppASD 6.0.2", "known_error": "Our tests had too few crystals with such spins to give its error."}, "notes": ["These values belong to the calculated collinear order, which may well not be the real one, and another order would have others.", "The couplings are from the energies of collinear orders, with the relaxed crystal held. 15 runs were made, in cells of up to 104 atoms. The k-meshes have 12 to 24 points.", "Without a U, this fit gave KCuF₃ five times its measured temperature, so with spins on Cu its temperatures may be far too high.", "The Curie–Weiss temperature is much rougher than an ordering temperature, and can have the wrong sign where couplings compete.", "A coupling's neighbours are the number of such pairs that an atom of its first site has, on average.", "With the same couplings, quantum spins S would have mean-field and Curie–Weiss temperatures (S + 1)/S times as large as these classical ones.", "With a U the couplings and magnons may still be too strong. Classical spins order too low, which can hide that in the temperature.", "The remaining notes are on the crystal's structure and ground state.", "In our tests on ten oxides and oxychlorides of divalent Cu, the gap in r²SCAN with a U missed measured ones by 0.4 eV on average, and was from 1.0 too narrow to 0.4 too wide.", "r²SCAN+U can choose the wrong magnetic order, or give one to a crystal that really has none."], "caution": "Some of these results are doubtful; see the notes after them.", "structure": {"cell": {"a": 7.232, "b": 8.222, "c": 9.882, "beta": 107.31}, "sites": [["Na", "2e", 0.3376, 0.25, 0.569], ["Na", "4f", 0.4697, 0.0353, 0.1794], ["Cu", "2a", 0, 0, 0], ["P", "2e", 0.2314, 0.25, 0.8714], ["P", "2e", 0.8262, 0.25, 0.7525], ["N", "2e", 0.1201, 0.25, 0.2763], ["H", "2e", 0.5889, 0.25, 0.0016], ["H", "2e", 0.7671, 0.25, 0.1337], ["H", "4f", 0.1699, 0.5734, 0.613], ["H", "4f", 0.3004, 0.6077, 0.5192], ["O", "2e", 0.0161, 0.25, 0.1495], ["O", "2e", 0.0414, 0.25, 0.7322], ["O", "2e", 0.0413, 0.25, 0.3738], ["O", "2e", 0.3005, 0.25, 0.3062], ["O", "2e", 0.4051, 0.25, 0.8165], ["O", "2e", 0.6257, 0.25, 0.1048], ["O", "2e", 0.6817, 0.25, 0.6064], ["O", "4f", 0.1859, 0.5954, 0.1655], ["O", "4f", 0.2226, 0.0943, 0.9536], ["O", "4f", 0.2866, 0.5349, 0.5946]], "relaxed_in": "r²SCAN+U (U = 3 eV on Cu)", "starting_structure": "a measured one from the Crystallography Open Database"}, "values": {"neel_temperature_K": null, "mean_field_temperature_K": 12, "curie_weiss_temperature_K": -12, "model_keeps_the_order": true, "magnon_bandwidth_meV": 6.2, "fastest_magnon_speed_km_per_s": 3.9, "mean_spins_with_what_they_induce_μB": {"Cu": 1.0}, "chief_couplings": [{"pair": "Cu–Cu", "distance_Å": 4.11, "neighbours": 2, "spins": "opposed", "J_meV": -1.55}, {"pair": "Cu–Cu", "distance_Å": 8.32, "neighbours": 4, "spins": "opposed", "J_meV": 0.0}]}, "ground_state": {"method": "r²SCAN+U", "program": "dft", "energy_above_hull_meV_per_atom": 0, "magnetic_order": "antiferromagnetic"}, "notes_on_the_results": {"notes": ["They are fitted to E = −Σ J e·e over pairs of unit vectors, so a positive J favours parallel spins. There are 5 couplings, out to 9.9 Å, which take in those of longer bonds. Of the couplings, 3 are too small to tell from none, and taken as none. The fit misses the energies by 0.00 meV per spin, where those energies span 3.1 meV per spin.", "All of one atom's couplings add up to: Cu +3.11 meV. In such a sum each counts as positive where it favours this order. In the model, parallel spins lie 3.1 meV per spin above this order, with the structure held.", "In the model this order is stable against every small turn, so no spiral, canting or other order lies lower.", "In a classical Monte Carlo (UppASD) it orders at 0.94 K, against 12 K in mean field. Its couplings of over a twentieth of the strongest join the spins only into chains. The Monte Carlo's figure then rests on what little holds the order together, and on the shape of the sample that was simulated, so it isn't given as a value. Whether and where the real crystal orders would also depend on quantum fluctuations and on the anisotropy, which is left out.", "The magnons are from linear spin-wave theory without anisotropy. The long waves' speed in the slowest direction couldn't be settled."]}, "run_times": {"this_property": ["r²SCAN+U single point, 15 runs (spin-polarised): from 20 s (52 atoms, 24 k-points) to 47 s (104 atoms, 12 k-points) on 16 vCPUs, summing to 8.2 min.", "UppASD, classical Heisenberg Monte Carlo temperature scan with the model's ground state and spin waves (2 spins and 6 couplings per cell, supercells of some thousands of spins): 33 s on 16 vCPUs (AMD EPYC).", "Together these used 2.3 vCPU-hours."]}}